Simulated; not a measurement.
{"material": "amorphous SiO₂/largely crystalline HfO₂ with an oxide layer of 50% Ga and 50% Gd", "family": "dipole layers between amorphous silica and largely crystalline hafnia", "design": {"dopant": "Ga", "codopant": "Gd", "share": 50}, "added_cations_1e14_per_cm2": {"Ga": 3.63, "Gd": 3.63}, "method": "Learned potentials made this structure. NEP89 quenched the two films, and PET-MAD relaxed them, and then, with every mass set to 25 u, melted the middle of the stack at 5000 K, held it at 3200 K for 4.5 ps, cooled it to 1400 K in 9 ps and then to 100 K, and relaxed it. r²SCAN in VASP at 420 eV (PAW, Γ point, dipole correction) then relaxed it for up to 12 steps, towards 0.12 eV/Å. Atoms tagged 0 stayed where the potentials put them, and those tagged 2 moved as one body. A threshold shift is the vacuum step of a blank, which is the same stack with a layer of HfO₂, less this stack's. The learned potential is poor for open 4f shells, so it melted Y in place of Gd, and only the DFT relaxation tells the two apart. There Gd is trivalent, with its 4f electrons held in the core, so their levels are left out of the gap. Our DFT code has no PAW file of Eu, Gd or Yb with 4f in the core, so VASP calculated these cells. The undoped ones are our DFT code's.", "check_against_measurements": "This method missed its check: for six elements, differences between mean shifts were 0.32 V off, where 0.25 was allowed and predicting no change gives 0.44. That supports a large change's direction, and not its size. The other quantities are unchecked. No measured shift was compared for Ga. Measured with Gd alone, in other stacks: about −0.35 V from a cap of unknown dose, though +0.11 V without the gate's silicon overlayer (Caraveo-Frescas et al., Applied Physics Letters, 2012).", "limits": "There is no silicon channel, gate metal or fixed charge, and the layer was put at the interface by hand. The potentials have no explicit long-range electrostatics. PET-MAD's energies favour large dipoles more than r²SCAN's do, so it probably exaggerates differences between layers. The slab's free faces can set its gap. The melt's height is fixed by an assumed volume for each oxide, which the added thickness mostly repeats.", "note": "This is one small glass. Its step scatters from glass to glass by 0.6 to 1.2 V, depending on the layer, so only the mean of many is a prediction. A state's shares are of its weight inside VASP's PAW spheres, and another division would give other shares.", "zero_of_the_shifts": "The blank only adds HfO₂ to HfO₂, which should shift nothing, yet its vacuum step lies 0.26 ± 0.05 V from that of the stack with no layer, for an unknown cause. So the zero of these shifts is unsure by about that much, and those from the blank were mostly more negative than the measured ones. This layer's mean shift is negative from the blank and positive from the stack with no layer, so the calculation doesn't show which way it moves a threshold.", "threshold_shift_of_all_cells_V": {"mean": -0.247, "standard_error": 0.072, "cells": 127, "mean_from_the_stack_with_no_layer": 0.017}, "r2SCAN": {"vacuum_step_hafnia_less_silica_eV": -0.484, "slab_gap_eV": 4.231, "highest_filled_state_shares": {"Si": 0.0, "O": 0.93, "Hf": 0.06, "Ga": 0.0, "Gd": 0.01}, "lowest_empty_state_shares": {"Si": 0.0, "O": 0.14, "Hf": 0.84, "Ga": 0.01, "Gd": 0.01}, "threshold_shift_V": -1.044, "largest_force_left_eV_per_angstrom": 0.144, "dopants": {"Ga": {"effective_coordination_number": 3.89, "oxygen_bond_angstrom": 1.862, "share_of_its_oxygens_on_Si": 0.5, "share_of_its_oxygens_on_Hf": 0.69}, "Gd": {"effective_coordination_number": 5.28, "oxygen_bond_angstrom": 2.29, "share_of_its_oxygens_on_Si": 0.57, "share_of_its_oxygens_on_Hf": 0.48}}, "Si_O_Si_bridges": 38, "oxygens_on_one_Si": 20, "O_O_bonds": 0}, "structure_from_the_learned_potentials": {"cell_angstrom": [10.5, 10.5, 29.0], "elements": "Si O O O O O O O O O Si O Si O O Si Si Si O O O O Si O O O O O Si O O Si O O O Si Si O O O O O O O O Si O Si O O Si Si Si O Si Si Si Si O O Si O O Si O O O Si O O Si O O O Hf Hf Hf O O Hf Hf O O O O Hf O O O Hf O O Hf O O O Hf O O Hf Hf Hf O Hf O O O O Hf O Hf O O O Hf Hf O O O O Hf O Hf O Hf O O O O Hf O O O O O O O Hf O O O O Hf Hf Ga O O Ga Gd O O Gd O O Ga Ga O Gd O O O O O Gd", "tags": "10111111100010110000100100100100111111000100100010111111100011001100011121121111111122221112121212122121122122222111212221212212122211211121122211111111111111111111", "positions_angstrom": [[6.402, 5.026, 12.119], [1.604, 3.578, 8.778], [8.738, 1.754, 9.84], [0.126, 3.384, 10.823], [1.864, 4.336, 13.324], [8.334, 9.674, 9.965], [8.557, 0.153, 14.608], [5.926, 4.793, 10.554], [4.882, 9.06, 10.911], [5.848, 6.997, 9.14], [1.526, 3.075, 7.244], [8.261, 9.441, 5.513], [10.091, 1.844, 10.717], [1.726, 1.472, 7.179], [8.217, 7.113, 14.554], [7.563, 4.155, 16.209], [8.939, 3.014, 6.16], [4.393, 4.19, 7.186], [9.164, 0.213, 7.636], [5.529, 4.785, 6.128], [2.607, 10.175, 10.288], [5.599, 0.946, 6.342], [9.341, 0.075, 6.019], [0.598, 5.838, 15.228], [7.541, 5.536, 7.698], [2.897, 3.779, 6.581], [4.248, 3.138, 13.531], [0.413, 10.182, 5.757], [8.28, 0.438, 8.957], [0.253, 8.762, 10.242], [4.138, 5.215, 8.419], [7.196, 8.347, 6.146], [1.457, 5.74, 10.332], [9.077, 8.245, 12.128], [9.92, 1.256, 12.208], [9.851, 10.454, 15.625], [1.192, 9.909, 9.522], [3.141, 5.05, 15.488], [1.435, 9.415, 7.997], [3.192, 10.084, 6.109], [8.231, 4.339, 5.456], [6.325, 5.122, 15.59], [5.116, 2.912, 7.882], [6.744, 0.899, 8.672], [8.565, 7.06, 9.768], [7.1, 5.345, 6.138], [7.702, 2.66, 7.183], [7.386, 6.855, 8.642], [2.988, 7.91, 9.361], [7.171, 6.848, 5.458], [1.487, 4.099, 10.284], [4.945, 5.767, 9.716], [2.805, 3.161, 12.72], [7.35, 6.366, 12.097], [3.908, 9.296, 9.689], [7.875, 7.565, 13.023], [9.164, 8.393, 10.492], [1.708, 10.411, 6.74], [7.702, 8.119, 7.675], [9.097, 1.572, 5.368], [1.654, 4.63, 14.952], [2.273, 7.849, 11.988], [4.488, 10.1, 8.338], [6.295, 1.896, 7.48], [0.546, 0.851, 9.831], [2.539, 1.572, 13.051], [5.653, 8.899, 6.163], [4.717, 10.113, 6.729], [10.487, 3.394, 6.67], [2.753, 3.477, 11.124], [2.476, 6.986, 10.639], [3.94, 6.252, 10.906], [4.785, 5.773, 23.632], [4.182, 3.738, 18.865], [6.327, 7.209, 16.071], [6.224, 9.276, 22.105], [7.29, 4.182, 19.59], [1.145, 3.795, 17.953], [7.906, 2.95, 15.268], [8.379, 1.193, 18.555], [1.768, 7.694, 18.681], [4.545, 2.482, 16.04], [6.543, 2.34, 19.869], [6.047, 5.804, 19.996], [2.343, 5.775, 23.581], [0.973, 2.276, 22.1], [10.036, 9.275, 23.632], [5.109, 0.526, 21.814], [3.143, 6.233, 19.107], [9.668, 6.984, 16.092], [6.814, 3.715, 17.611], [10.358, 7.526, 21.817], [4.109, 1.159, 14.586], [5.11, 7.524, 21.819], [3.263, 9.662, 13.922], [10.359, 4.026, 21.816], [5.311, 9.753, 17.913], [2.343, 2.276, 23.573], [10.458, 6.913, 17.992], [8.889, 4.024, 23.209], [6.226, 2.275, 22.11], [2.408, 4.106, 19.526], [10.036, 5.775, 23.632], [4.725, 7.303, 19.62], [3.55, 8.956, 19.082], [5.109, 4.024, 21.818], [2.385, 0.523, 21.618], [8.933, 4.935, 16.686], [0.974, 5.776, 22.106], [2.343, 9.279, 23.579], [3.637, 4.023, 23.206], [7.594, 2.278, 23.588], [7.637, 4.021, 21.625], [4.31, 0.828, 18.849], [2.377, 0.392, 19.422], [10.062, 4.927, 18.547], [7.637, 0.53, 21.625], [8.645, 5.696, 19.677], [7.636, 7.525, 21.624], [4.784, 9.274, 23.629], [3.637, 0.523, 23.204], [7.919, 7.2, 17.3], [6.223, 5.774, 22.108], [5.234, 7.57, 17.687], [3.638, 7.524, 23.207], [7.594, 9.278, 23.579], [6.193, 8.906, 19.74], [2.387, 4.027, 21.62], [1.136, 9.26, 19.858], [8.888, 7.524, 23.208], [10.037, 2.274, 23.629], [10.358, 0.524, 21.814], [1.624, 2.251, 20.024], [6.649, 0.827, 17.668], [4.784, 2.272, 23.632], [9.06, 3.137, 19.015], [0.669, 0.176, 14.747], [5.183, 2.387, 17.921], [7.594, 5.776, 23.581], [8.874, 9.996, 19.158], [0.932, 5.568, 19.959], [2.386, 7.525, 21.623], [0.974, 9.275, 22.104], [8.89, 0.525, 23.208], [0.886, 2.222, 16.9], [6.551, 9.208, 16.197], [5.209, 5.579, 13.121], [6.867, 9.951, 14.608], [4.458, 7.877, 12.714], [4.608, 7.555, 14.973], [9.827, 8.942, 16.152], [8.042, 2.026, 13.389], [5.953, 0.874, 13.911], [1.165, 3.131, 15.388], [4.678, 4.598, 14.66], [3.317, 8.74, 15.614], [1.78, 0.882, 17.652], [1.403, 10.214, 12.822], [2.142, 8.134, 16.823], [9.693, 1.145, 16.835], [7.176, 3.732, 12.569], [4.168, 10.298, 16.251], [6.669, 8.647, 13.27], [8.304, 7.931, 19.382]]}, "structure_after_r2SCAN": {"cell_angstrom": [10.5, 10.5, 29.0], "elements": "Si O O O O O O O O O Si O Si O O Si Si Si O O O O Si O O O O O Si O O Si O O O Si Si O O O O O O O O Si O Si O O Si Si Si O Si Si Si Si O O Si O O Si O O O Si O O Si O O O Hf Hf Hf O O Hf Hf O O O O Hf O O O Hf O O Hf O O O Hf O O Hf Hf Hf O Hf O O O O Hf O Hf O O O Hf Hf O O O O Hf O Hf O Hf O O O O Hf O O O O O O O Hf O O O O Hf Hf Ga O O Ga Gd O O Gd O O Ga Ga O Gd O O O O O Gd", "tags": "10111111100010110000100100100100111111000100100010111111100011001100011121121111111122221112121212122121122122222111212221212212122211211121122211111111111111111111", "positions_angstrom": [[6.544, 4.784, 12.009], [1.604, 3.578, 8.778], [8.775, 1.713, 9.88], [0.219, 3.288, 10.879], [2.077, 4.05, 13.25], [8.345, 9.655, 9.958], [8.724, -0.179, 14.505], [5.996, 4.703, 10.445], [4.923, 9.014, 10.906], [5.848, 6.997, 9.14], [1.526, 3.075, 7.244], [8.261, 9.441, 5.513], [10.183, 1.764, 10.688], [1.726, 1.472, 7.179], [8.463, 6.757, 14.434], [7.818, 3.782, 16.064], [8.939, 3.014, 6.16], [4.393, 4.19, 7.186], [9.164, 0.213, 7.636], [5.529, 4.785, 6.128], [2.625, 10.116, 10.293], [5.599, 0.946, 6.342], [9.341, 0.075, 6.019], [0.832, 5.482, 15.167], [7.541, 5.536, 7.698], [2.897, 3.779, 6.581], [4.457, 2.817, 13.38], [0.413, 10.182, 5.757], [8.28, 0.438, 8.957], [0.277, 8.78, 10.246], [4.138, 5.215, 8.419], [7.196, 8.347, 6.146], [1.547, 5.635, 10.378], [9.152, 8.113, 12.082], [10.083, 1.024, 12.113], [9.997, 10.12, 15.547], [1.216, 9.906, 9.508], [3.368, 4.673, 15.429], [1.435, 9.415, 7.997], [3.192, 10.084, 6.109], [8.231, 4.339, 5.456], [6.57, 4.759, 15.48], [5.116, 2.912, 7.882], [6.744, 0.899, 8.672], [8.601, 7.052, 9.722], [7.1, 5.345, 6.138], [7.702, 2.66, 7.183], [7.386, 6.855, 8.642], [3.025, 7.856, 9.362], [7.171, 6.848, 5.458], [1.576, 3.996, 10.316], [4.996, 5.715, 9.698], [2.994, 2.877, 12.609], [7.564, 6.071, 11.999], [3.939, 9.258, 9.694], [8.046, 7.262, 12.954], [9.194, 8.374, 10.469], [1.708, 10.411, 6.74], [7.702, 8.119, 7.675], [9.097, 1.572, 5.368], [1.88, 4.272, 14.889], [2.304, 7.749, 11.976], [4.488, 10.1, 8.338], [6.295, 1.896, 7.48], [0.604, 0.874, 9.685], [2.714, 1.291, 12.925], [5.653, 8.899, 6.163], [4.717, 10.113, 6.729], [10.487, 3.394, 6.67], [2.877, 3.284, 11.026], [2.539, 6.903, 10.629], [4.009, 6.178, 10.906], [5.135, 5.33, 23.432], [4.519, 3.266, 18.754], [6.535, 6.836, 15.924], [6.574, 8.833, 21.906], [7.593, 3.768, 19.411], [1.444, 3.362, 17.796], [8.134, 2.626, 15.049], [8.572, 0.805, 18.546], [2.039, 7.224, 18.604], [4.815, 2.183, 15.868], [6.917, 1.878, 19.69], [6.36, 5.376, 19.812], [2.693, 5.332, 23.381], [1.324, 1.832, 21.901], [10.386, 8.832, 23.432], [5.459, 0.083, 21.615], [3.474, 5.772, 18.945], [9.886, 6.63, 15.987], [7.086, 3.267, 17.449], [10.708, 7.082, 21.618], [4.272, 0.847, 14.467], [5.46, 7.081, 21.619], [3.401, 9.405, 13.896], [10.709, 3.583, 21.616], [5.604, 9.334, 17.826], [2.693, 1.832, 23.374], [10.689, 6.531, 17.884], [9.24, 3.58, 23.01], [6.577, 1.832, 21.911], [2.731, 3.674, 19.336], [10.386, 5.331, 23.432], [5.018, 6.869, 19.473], [3.839, 8.51, 18.966], [5.459, 3.58, 21.618], [2.735, 0.079, 21.419], [9.189, 4.543, 16.554], [1.325, 5.332, 21.906], [2.694, 8.835, 23.379], [3.987, 3.579, 23.007], [7.944, 1.834, 23.388], [7.987, 3.577, 21.425], [4.584, 0.407, 18.703], [2.663, -0.042, 19.24], [10.359, 4.494, 18.366], [7.987, 0.087, 21.426], [8.952, 5.233, 19.511], [7.986, 7.081, 21.424], [5.134, 8.831, 23.43], [3.987, 0.08, 23.004], [8.14, 6.771, 17.131], [6.574, 5.33, 21.908], [5.51, 7.158, 17.562], [3.988, 7.08, 23.008], [7.944, 8.835, 23.379], [6.489, 8.496, 19.592], [2.737, 3.583, 21.42], [1.432, 8.82, 19.711], [9.239, 7.081, 23.008], [10.388, 1.83, 23.43], [10.708, 0.081, 21.614], [1.942, 1.814, 19.844], [6.912, 0.41, 17.535], [5.135, 1.829, 23.433], [9.354, 2.735, 18.836], [0.836, -0.097, 14.716], [5.46, 1.942, 17.731], [7.944, 5.333, 23.381], [9.178, 9.607, 19.01], [1.26, 5.154, 19.76], [2.737, 7.081, 21.424], [1.324, 8.832, 21.904], [9.24, 0.081, 23.009], [1.083, 1.775, 16.745], [6.805, 8.813, 16.128], [5.391, 5.313, 13.061], [7.032, 9.633, 14.566], [4.586, 7.687, 12.707], [4.773, 7.267, 14.934], [10.002, 8.584, 16.015], [8.096, 1.674, 13.18], [6.084, 0.495, 13.779], [1.406, 2.754, 15.265], [4.907, 4.222, 14.583], [3.503, 8.473, 15.595], [2.056, 0.461, 17.482], [1.496, 9.949, 12.746], [2.347, 7.776, 16.773], [9.873, 0.783, 16.764], [7.263, 3.429, 12.359], [4.468, 10.002, 16.144], [6.801, 8.284, 13.254], [8.66, 7.509, 19.203]]}, "run_times": ["melt and quench of 2 cells with the learned potential PET-MAD, 64 runs (164 atoms): 2,057 to 6,006 s each on 4 vCPUs (AMD EPYC, Intel Xeon).", "r²SCAN relaxation in VASP, 128 runs (164 atoms): 803 to 10,857 s each on 16 vCPUs (AMD EPYC, Intel Xeon).", "HSE06 single point in VASP, 4 runs (164 atoms): 1,574 to 2,315 s each on 16 vCPUs (AMD EPYC, Intel Xeon)."]}